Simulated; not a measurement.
{"subject": "Diffusion of one Zr adatom at an A step (with a square microfacet) of Ir(111)", "series": ["Adatoms at an A step (with a square microfacet) of Ir(111), in which the adatom changes", "Zr adatoms at an A step (with a square microfacet) of metals' close-packed faces, in which the substrate's metal changes"], "substrate": "The cell has Ir₈₀ and one adatom, in 10.84 × 11.18 Å at 90°, and is 24.3 Å high. It was cut from the fcc crystal (a = 3.834 Å in r²SCAN+rVV10), with close-packed rows along x, and its lowest 40 atoms are held. The slab is the vicinal (3 2 2) face, whose straight steps have no kinks and lie only four or five rows apart. The clean slab was relaxed in each semilocal method, also from one random shake, which found nothing lower by over 0.02 eV. No other reconstruction was tried, whatever the real face does.", "method": {"r²SCAN+rVV10": "Plane-wave PAW in the DFT code, with a cutoff of 570 eV (the middle of a smooth one), 3 × 3 k-points centred on Γ, Gaussian smearing of 0.15 eV extrapolated to zero, and a dipole correction. Sites and saddles were run without spin, unless a test of each found a lower magnetic state. Each site and saddle is converged to 0.03 eV/Å on DFT's own forces, and each saddle's DFT curvature along its path is negative or nearly zero, unless a doubt says otherwise. Forces had an SCF tolerance of 1e-6 eV an atom, which is looser than the default. Each energy had the default, and the program's search for lower electronic states.", "PBEsol": "Converged in the same way at its own lattice constant (-0.1%), with a cutoff of 420 eV. Its points began at r²SCAN+rVV10's, and it had no search of its own for other sites or paths.", "RPBE": "Converged in the same way at its own lattice constant (+1.4%), with a cutoff of 420 eV. Its points began at r²SCAN+rVV10's, and it had no search of its own for other sites or paths.", "search": "The learned potential PET-MAD-S v1.6.0 and then PET-OMAD-S v1.0.0, corrected to this case's 35 r²SCAN+rVV10 points, proposed the structures. From 19 unlike places it found 7 sites and traced 8 paths between sites, and 5 exchanges with one surface atom, of which DFT followed the lowest if it came within about 0.6 eV of the hops. Every energy here is DFT's, but which sites a saddle joins, and the stability of each point in other directions, rest on that corrected potential.", "left_out": "The energies have no zero-point or thermal part, and no spin–orbit coupling. The cell is neutral, and the surface has no defects but those named."}, "known_errors": ["Against 5 measured barriers along steps, r²SCAN+rVV10's median error is 35% (0.27 eV), and against 10 measured Ehrlich–Schwoebel barriers it is 0.15 eV (120% of their mean size), with 0.68 eV the worst. PBEsol's are 39% and 136%, and RPBE's 30% and 98%. Always guessing the median measured value would err by 18% and 0.05 eV (44%), so both miss our marks. It was noticed afterwards that one measured descent probably counts from a trap at the step's brink. Counted so, r²SCAN+rVV10's median error falls to 0.10 eV (85%), which still misses. Real steps have kinks, at which descent can be easier. On flat faces, mostly of metals, r²SCAN+rVV10's barriers have a median error of 26% against 87 measurements, which misses our mark of 20%.", "Against 26 measured adsorption energies of metal atoms, nearly all on metals, r²SCAN+rVV10's median error is 26% (0.53 eV; always guessing the measured median gives 15%), and it binds too strongly in 21. That misses our mark of 10%.", "A harder search from other starts, begun on another potential, was made for 7 random cases of this sort (1 slower one had not ended, and may do worse). It changed none of 27 barriers by over 0.03 eV, and 1 more had a value in only one of the searches. Rearranged structures are only met by chance, and it met one over 0.1 eV below the usual search's lowest in none of those cases.", "In 4 random cases at steps, one more layer with a finer k-mesh and more vacuum changed barriers by a mean of 0.02 eV (4% of their mean size) and at most 0.05 eV, and adsorption energies by a mean of 0.01 eV (1% or less of their mean size) and at most 0.01 eV. It changed one case's Ehrlich–Schwoebel barriers by more, from +0.09 to -0.06 eV by a hop, and from -0.07 to -0.16 by exchange. Wider terraces weren't tried. "], "meanings": "An adsorption energy is from the clean slab and the free atom, and is negative where the atom binds. The terrace's hop runs along the step, between the first and second rows behind the edge's own. A barrier for descending counts from the lowest site at the brink, or from the terrace's if the brink has none. An Ehrlich–Schwoebel barrier is the descent's saddle less that of the terrace's hop. In an exchange the adatom takes the place of an atom of the edge, and pushes it out to the step's foot. Exchange on the terrace and along the foot isn't covered, though on some (100) faces it is the terrace's easier move.", "energies_eV": {"barrier for hopping on the terrace": {"r²SCAN+rVV10": 0.393, "PBEsol": 0.397, "RPBE": 0.371}, "barrier for hopping along the step's foot": {"r²SCAN+rVV10": 0.595, "PBEsol": 0.61, "RPBE": 0.588}, "barrier for descending by a hop": {"r²SCAN+rVV10": 0.817, "PBEsol": 0.844, "RPBE": 0.756}, "Ehrlich–Schwoebel barrier, by a hop": {"r²SCAN+rVV10": 0.66, "PBEsol": 0.613, "RPBE": 0.562}, "barrier for descending by exchange": {"r²SCAN+rVV10": 0.786, "PBEsol": 0.848, "RPBE": 0.708}, "Ehrlich–Schwoebel barrier, by exchange": {"r²SCAN+rVV10": 0.63, "PBEsol": 0.616, "RPBE": 0.514}, "energy at the step's foot, from the terrace": {"r²SCAN+rVV10": -1.448, "PBEsol": -1.425, "RPBE": -1.232}, "adsorption energy at the step's foot": {"r²SCAN+rVV10": -9.275, "PBEsol": -9.811, "RPBE": -8.443}}, "agreement_between_methods": ["The barrier for hopping along the step's foot spans 0.022 eV among these 3 methods, or 4% of their mean size.", "The adsorption energy at the step's foot spans 1.368 eV among these 3 methods, or 15% of their mean size.", "Of descent by a hop and descent by exchange, descent by exchange is lower in r²SCAN+rVV10 and RPBE, while the two lie within 0.02 eV in PBEsol.", "They agree on the sign of each energy that more than one of them gives."], "rates_per_second": {"about": "At 25, 100, 250 and 400 °C, for crossing one copy of that saddle from the site that its barrier counts from, by transition-state theory with no tunnelling or recrossing. Every method takes r²SCAN+rVV10's prefactors, which treat the adatom alone, on a held slab, as a quantum harmonic oscillator. The prefactors haven't been checked against measurements, and an error of 0.1 eV in a barrier changes a rate 49-fold at 25 °C and 5.6-fold at 400 °C.", "hopping on the terrace": {"prefactor": "2.7e12, 2.7e12, 2.7e12, 2.6e12 (from vibrations of 3.2, 3.3 and 7.8 THz at the site, and 4.0 and 7.8 THz across the saddle)", "r²SCAN+rVV10": "6.1e5, 1.3e7, 4.3e8, 3.0e9", "PBEsol": "5.2e5, 1.2e7, 4.0e8, 2.8e9", "RPBE": "1.4e6, 2.6e7, 7.1e8, 4.4e9", "fastest_over_slowest": "2.8, 2.2, 1.8, 1.6"}, "hopping along the step's foot": {"prefactor": "3.3e12, 3.3e12, 3.3e12, 3.3e12 (from vibrations of 3.1, 3.6 and 6.7 THz at the site, and 3.3 and 7.1 THz across the saddle)", "r²SCAN+rVV10": "2.9e2, 3.1e4, 6.1e6, 1.2e8", "PBEsol": "1.6e2, 1.9e4, 4.4e6, 9.0e7", "RPBE": "3.8e2, 3.8e4, 7.2e6, 1.3e8", "fastest_over_slowest": "2.4, 2, 1.6, 1.5"}, "descending by a hop": {"prefactor": "2.5e12, 2.5e12, 2.5e12, 2.5e12 (from vibrations of 3.0, 3.1 and 7.7 THz at the site, and 3.9 and 7.6 THz across the saddle)", "r²SCAN+rVV10": "3.8e-2, 2.3e1, 3.3e4, 1.9e6", "PBEsol": "1.3e-2, 9.8e0, 1.8e4, 1.2e6", "RPBE": "4.1e-1, 1.5e2, 1.3e5, 5.4e6", "fastest_over_slowest": "31, 15, 7, 4.6"}, "descending by exchange": {"prefactor": "2.7e12, 2.7e12, 2.7e12, 2.6e12 (assumed to be that for hopping on the terrace, so these rates may be tenfold off or more)", "r²SCAN+rVV10": "1.4e-1, 6.4e1, 7.1e4, 3.5e6", "PBEsol": "1.2e-2, 9.4e0, 1.8e4, 1.2e6", "RPBE": "2.9e0, 7.3e2, 4.0e5, 1.3e7", "fastest_over_slowest": "2.3e2, 78, 22, 11"}}, "sites_and_saddles_in_r²SCAN+rVV10": {"terrace site": {"nearest_neighbours_A": "1 Ir at 2.49, 2 Ir at 2.50", "distance_beyond_the_edge's_row_A": -3.02, "height_over_the_edge's_row_A": 2.0, "most_displaced_atom_of_the_slab": "Ir, by 0.13 Å", "adatom's_Bader_charge_e": 1.49, "adatom's_Hirshfeld_moment_muB": 0.0, "change_in_the_work_function_eV": -1.24, "atoms_around_the_adatom_A": "Zr 0.00 0.00 0.00; Ir 0.00 1.24 -2.16; Ir -1.43 -1.19 -1.67; Ir 1.43 -1.19 -1.67; Ir 0.00 -3.38 -1.35; Ir -2.72 1.14 -2.20; Ir 2.72 1.14 -2.20; Ir 0.00 -0.82 -4.04"}, "saddle on the terrace": {"energy_over_the_terrace_site_eV": 0.393, "nearest_neighbours_A": "2 Ir at 2.42, 1 Ir at 2.87", "distance_beyond_the_edge's_row_A": -3.47, "height_over_the_edge's_row_A": 2.03, "most_displaced_atom_of_the_slab": "Ir, by 0.13 Å", "adatom's_Bader_charge_e": 1.49, "adatom's_Hirshfeld_moment_muB": 0.0, "change_in_the_work_function_eV": -1.23, "adatom's_rough_share_of_the_motion_along_the_path": 0.92, "atoms_around_the_adatom_A": "Zr 0.00 0.00 0.00; Ir -0.83 0.81 -2.12; Ir 0.63 -1.68 -1.63; Ir 1.91 0.70 -2.03; Ir -2.15 -1.58 -1.62; Ir 3.30 -1.59 -1.69; Ir 0.57 3.04 -2.62; Ir -0.80 -3.83 -1.30; Ir -3.52 0.70 -2.15"}, "site at the brink": {"energy_over_the_terrace_site_eV": 0.236, "nearest_neighbours_A": "2 Ir at 2.49, 1 Ir at 2.51", "distance_beyond_the_edge's_row_A": -0.65, "height_over_the_edge's_row_A": 1.97, "most_displaced_atom_of_the_slab": "Ir, by 0.11 Å", "adatom's_Bader_charge_e": 1.42, "adatom's_Hirshfeld_moment_muB": 0.0, "change_in_the_work_function_eV": -1.27, "atoms_around_the_adatom_A": "Zr 0.00 0.00 0.00; Ir 1.42 -1.09 -1.74; Ir -1.42 -1.09 -1.74; Ir 0.00 1.28 -2.16; Ir -2.71 1.18 -2.19; Ir 2.71 1.18 -2.19; Ir 0.00 -0.85 -4.01"}, "saddle of the descent by a hop": {"energy_over_the_terrace_site_eV": 1.053, "nearest_neighbours_A": "2 Ir at 2.38", "distance_beyond_the_edge's_row_A": 0.82, "height_over_the_edge's_row_A": 1.81, "most_displaced_atom_of_the_slab": "Ir, by 0.10 Å", "adatom's_Bader_charge_e": 1.34, "adatom's_Hirshfeld_moment_muB": 0.0, "change_in_the_work_function_eV": -1.45, "adatom's_rough_share_of_the_motion_along_the_path": 0.97, "atoms_around_the_adatom_A": "Zr 0.00 0.00 0.00; Ir 1.41 0.42 -1.86; Ir -1.41 0.42 -1.86; Ir 0.00 2.65 -2.31; Ir 1.36 -1.65 -3.58; Ir -1.36 -1.65 -3.58; Ir 0.00 0.63 -4.16"}, "saddle of the descent by exchange": {"energy_over_the_terrace_site_eV": 1.023, "nearest_neighbours_A": "1 Ir at 2.42, 1 Ir at 2.51, 1 Ir at 2.77, 1 Ir at 2.81", "distance_beyond_the_edge's_row_A": -0.65, "height_over_the_edge's_row_A": 1.56, "most_displaced_atom_of_the_slab": "Ir, by 1.15 Å, with its neighbours 1 Zr at 2.42, 2 Ir at 2.46 Å", "adatom's_Bader_charge_e": 1.52, "adatom's_Hirshfeld_moment_muB": 0.0, "change_in_the_work_function_eV": -1.02, "adatom's_rough_share_of_the_motion_along_the_path": 0.32, "atoms_around_the_adatom_A": "Zr 0.00 0.00 0.00; Ir 0.97 -1.91 -1.14; Ir -0.98 1.39 -1.84; Ir -2.22 -0.97 -1.34; Ir 1.75 1.33 -1.75; Ir 3.22 -0.92 -1.33; Ir -0.96 -0.74 -3.61; Ir 1.72 -0.75 -3.55"}, "site at the step's foot": {"energy_over_the_terrace_site_eV": -1.448, "nearest_neighbours_A": "2 Ir at 2.60, 2 Ir at 2.73, 1 Ir at 2.77", "distance_beyond_the_edge's_row_A": 2.38, "height_over_the_edge's_row_A": 0.12, "most_displaced_atom_of_the_slab": "Ir, by 0.08 Å", "adatom's_Bader_charge_e": 1.65, "adatom's_Hirshfeld_moment_muB": 0.0, "change_in_the_work_function_eV": -0.72, "atoms_around_the_adatom_A": "Zr 0.00 0.00 0.00; Ir -1.38 0.20 -2.19; Ir 1.38 0.20 -2.19; Ir -1.36 2.30 -0.56; Ir 1.36 2.30 -0.56; Ir 0.00 -2.08 -1.83; Ir 0.00 2.50 -2.80; Ir -2.72 -2.07 -1.90; Ir 2.72 -2.07 -1.90"}, "saddle along the step's foot": {"energy_over_the_terrace_site_eV": -0.853, "nearest_neighbours_A": "1 Ir at 2.44, 1 Ir at 2.61, 1 Ir at 2.82, 1 Ir at 2.85", "distance_beyond_the_edge's_row_A": 2.87, "height_over_the_edge's_row_A": -0.05, "most_displaced_atom_of_the_slab": "Ir, by 0.15 Å", "adatom's_Bader_charge_e": 1.64, "adatom's_Hirshfeld_moment_muB": 0.0, "change_in_the_work_function_eV": -0.71, "adatom's_rough_share_of_the_motion_along_the_path": 0.97, "atoms_around_the_adatom_A": "Zr 0.00 0.00 0.00; Ir -0.29 0.79 -2.29; Ir 1.12 -1.57 -1.75; Ir -0.29 2.76 -0.51; Ir -1.65 -1.54 -1.74; Ir 2.44 0.71 -2.13; Ir 2.41 2.80 -0.50; Ir -3.01 0.72 -2.17; Ir -0.28 -3.88 -1.36; Ir -2.99 2.81 -0.51"}}, "clean_surface": {"work_function_eV": {"r²SCAN+rVV10": 5.49, "PBEsol": 5.48, "RPBE": 5.22}}, "free_atom": {"moment_muB": {"r²SCAN+rVV10": 4.0, "PBEsol": 4.0, "RPBE": 2.0}, "note": "Each is that method's lowest state, while the real atom has 2 unpaired electrons (by ASE's table)."}, "run_times": ["r²SCAN+rVV10 relaxation of a bulk metal in the DFT code (1 atoms): 12 s on 8 vCPUs (AMD EPYC).", "r²SCAN+rVV10 relaxation of a clean slab (80 atoms): 1,100 s on 16 vCPUs (AMD EPYC).", "search for sites and paths on the learned potential PET-MAD-S v1.6.0 (81 atoms): 543 s on 8 vCPUs (Intel Xeon).", "r²SCAN+rVV10 single points that steer the search in the DFT code, 6 runs (81 atoms): 16 to 32 s each on one H100.", "search for sites and paths on the learned potential PET-OMAD-S v1.0.0, corrected to the DFT points so far, 3 runs (81 atoms): 178 to 363 s each on 8 vCPUs (Intel Xeon).", "r²SCAN+rVV10 points that settle a minimum, and its search for lower states, in the DFT code, 4 runs (81 atoms): 59 to 79 s each on one H100.", "r²SCAN+rVV10 points that settle a saddle, and its search for lower states, in the DFT code, 4 runs (81 atoms): 71 to 84 s each on one H100.", "r²SCAN+rVV10 single point of a clean slab, with the search for lower states, in the DFT code (80 atoms): 826 s on 16 vCPUs (AMD EPYC).", "r²SCAN+rVV10 states of a free atom in the DFT code (1 atoms): 752 s on 8 vCPUs (AMD EPYC).", "r²SCAN+rVV10 single points for the adatom's vibrations in the DFT code, 6 runs (81 atoms): 31 to 46 s each on one H100.", "PBEsol relaxation of a bulk metal in the DFT code (1 atoms): 8 s on 8 vCPUs (AMD EPYC).", "PBEsol relaxation of a clean slab, 2 runs (80 atoms): 39 to 290 s each on 16 vCPUs (AMD EPYC).", "PBEsol single point of a clean slab, with the search for lower states, in the DFT code (80 atoms): 305 s on 16 vCPUs (AMD EPYC).", "PBEsol states of a free atom in the DFT code (1 atoms): 100 s on 8 vCPUs (AMD EPYC).", "PBEsol points that settle a minimum, and its search for lower states, in the DFT code, 3 runs (81 atoms): 29 to 33 s each on one H100.", "PBEsol points that settle a saddle, and its search for lower states, in the DFT code, 4 runs (81 atoms): 34 to 45 s each on one H100.", "RPBE relaxation of a bulk metal in the DFT code (1 atoms): 9 s on 8 vCPUs (AMD EPYC).", "RPBE relaxation of a clean slab, 2 runs (80 atoms): 39 to 423 s each on 16 vCPUs (AMD EPYC).", "RPBE single point of a clean slab, with the search for lower states, in the DFT code (80 atoms): 300 s on 16 vCPUs (AMD EPYC).", "RPBE states of a free atom in the DFT code (1 atoms): 22 s on 8 vCPUs (AMD EPYC).", "RPBE points that settle a minimum, and its search for lower states, in the DFT code, 3 runs (81 atoms): 30 to 38 s each on one H100.", "RPBE points that settle a saddle, and its search for lower states, in the DFT code, 4 runs (81 atoms): 36 to 38 s each on one H100."]}